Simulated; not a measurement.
{"formula": "NaBrO3", "space_group": "P2_13", "property": "the elastic constants, and the bulk, shear and Young's moduli, in HSE06", "method": {"name": "small strains in HSE06, starting from the crystal as relaxed in HSE06", "program": "dft", "run_in": "HSE06", "as_run": ["The DFT code strained the relaxed crystal in HSE06. Its stresses are corrected for a coarse k-mesh by runs of r²SCAN."], "in_general": "The crystal is relaxed in HSE06, with D3 dispersion if its ground state is in HSE06+D3 or has layers, chains or molecules, and strained slightly along each independent direction, in its magnetic order. Each cell's atoms are relaxed on a coarse k-mesh, and r²SCAN's change of stress on a fine one corrects for that, except in magnetic, correlated or nearly gapless insulators. The moduli are Hill's means at 0 K. The DFT code relaxes the crystal and each strained cell's atoms, and gives the stresses. Our own scripts combine them and fit the constants."}, "notes": ["The DFT code strained the relaxed crystal in HSE06. Its stresses are corrected for a coarse k-mesh by runs of r²SCAN."], "values": {"bulk_modulus_in_HSE06_in_GPa": 27, "shear_modulus_in_HSE06_in_GPa": 17, "Young's_modulus_in_HSE06_in_GPa": 42}, "structure": {"cell": {"a": 6.742}, "sites": [["Na", "4a", 0.0779, 0.0779, 0.0779], ["Br", "4a", 0.4053, 0.4053, 0.4053], ["O", "12b", 0.0046, 0.2115, 0.4043]], "relaxed_in": "HSE06", "starting_structure": "a measured one from the Crystallography Open Database"}, "notes_on_the_results": {"notes": ["Elastic constants in GPa (atoms relaxed under strains of about 1%): C₁₁ = 51.2, C₁₂ = 15.1, C₄₄ = 16.1.", "A polycrystal, by Hill's mean: bulk modulus 27.2 GPa, shear modulus 16.8 GPa, Young's modulus 41.9 GPa, Poisson's ratio 0.24.", "Held at the hybrid's lattice and not its own, and with its atoms relaxed, r²SCAN gives a bulk modulus of 26.8 GPa and a shear modulus of 17.0 GPa."]}, "run_times": {"this_calculation": ["r²SCAN relaxation in a fixed cell for the elastic constants (20 atoms, 54 k-points, 5 steps): 29 s on 4 vCPUs (AMD EPYC).", "r²SCAN relaxation in a fixed cell for the elastic constants, 2 runs (20 atoms, 54 k-points, 7 steps): 33 to 61 s each on 16 vCPUs (AMD EPYC).", "HSE06 relaxation in a fixed cell for the elastic constants, 2 runs (20 atoms, 3×3×3 k-mesh): 2.2 min (3 steps) and 3.4 min (5 steps) on 16 vCPUs (AMD EPYC).", "r²SCAN single point for the elastic constants, 4 runs (20 atoms): from 6 s (3×3×3 k-mesh) to 10 s (54 k-points) on 4 vCPUs (AMD EPYC), summing to 32 s.", "Together these used 2.0 vCPU-hours."]}}